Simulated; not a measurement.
{"subject": "Diffusion of Ag along the coincidence interface of Cu(001) with TiN(001)", "series": ["Solutes and the host's own atoms diffusing along the coincidence interface of Cu(001) with TiN(001), in which the moving element changes", "Diffusion of Ag along interfaces of Cu (fcc), in which the liner or cap changes"], "method": "Plane-wave PAW r²SCAN, at a cutoff of 510 eV, with no spin–orbit coupling, zero-point energy, tunnelling or entropy. The periodic cell has 177 sites and one defect, 9.1 Å from its images. Its size is fixed, as are the atoms at its second interface, 15.0 Å away through the Cu and 8.7 Å on the other side. The perfect crystal's cell has 108 sites, and meshes that are about as dense. A learned potential proposed the defect's forms and the hops between them, some of several atoms at once, from 4.5 Å into the Cu, where heights are negative, to 1.0 Å beyond the interface. The guest wasn't tried on the sites of the TiN or inside that, where it may lie lower. An optimiser of ours then relaxed on r²SCAN's forces the forms that might be lowest, and the forms and saddles of the lowest routes, aiming at 0.03 eV/Å, on 5 k-points and with a Gaussian smearing of 0.25 eV. Those runs had no spin. It passed by those of the host's hops that the potential, corrected by the case's DFT results, put about 0.3 eV or more under their route's top. Hops in which atoms pass from site to site in a ring round the cell were left out. Each relaxed hop was traced from end to end, in steps that move no atom by more than about 1 Å, so a short one may have no points but its ends and its top. No frequencies were calculated. Each energy is a single point on 30 k-points, with a search for lower electronic states, extrapolated from a smearing of 0.15 eV. There the program solves a few k-points and interpolates to the rest, and the search's trials take a coarser mesh. The other methods are such single points on r²SCAN's deciding structures, on 30 k-points, scaled to their own volume of Cu: PBEsol (480 eV, lengths × 0.9964) and RPBE (480 eV, lengths × 1.0269). Lengths, charges and moments are r²SCAN's. A route is a chain of hops that carries Ag on without end, at least partly along the named direction, and its migration barrier is its highest point over that defect's lowest form. A guest and its vacancy or extra atom travel together, within about half the cell's width, so routes on which they part are left out. Each activation energy counts from the lowest state in its own cell, so where the interface binds the mover it can have a higher one than the crystal and still carry more. An activation energy adds the cost of forming that defect from the lowest state of Ag in the same cell, with the host's atoms taken from or given to the perfect crystal.", "known_errors": "In random cases without a gap, a second search, twice as hard and on another potential, changed the easiest direction's value by 0.03 eV on average (2% of the mean value), and by over 0.1 eV in 4 of 32, and the other direction's by 0.02 eV on average (1% of the mean value), and by over 0.1 eV in 3 of 32. In tests, mostly of metals' grain boundaries, a new search in a cell of about twice the area changed the easiest direction's value by 0.15 eV on average (8% of the mean value), and by over 0.1 eV in 7 of 12, and the other direction's by 0.13 eV on average (6% of the mean value), and by over 0.1 eV in 3 of 11. One ordered boundary or interface at 0 K isn't a real one, which is more disordered and has many routes.", "lab_check": "This sort missed its lab check, of activation energies along wires' interfaces. Differences between liners or caps were off by 0.39 eV, or 128% of their measured size. Real liners and caps are often amorphous, and ours are crystals.", "clean_interface": {"method": "r²SCAN", "surface_cells_of_wire_and_partner": [13, 9], "angle_between_their_shortest_lattice_vectors_deg": 33.7, "wire_strain_percent": 0, "partner_principal_strains_percent": [1.5, 1.5], "wire_thickness_A": 15.0, "partner_thickness_A": 8.6, "wire_atoms_in_a_full_layer": 13, "wire_atoms_added_at_the_interface": 1, "wires_outer_layers": [{"atoms": 14, "spacing_from_the_partners_first_layer_A": 2.32}], "pairs_across_the_interface": {"Cu-N": {"shortest_A": 1.99, "within_2.44_A": {"pairs_per_nm2": 7.2, "mean_A": 2.01}}, "Cu-Ti": {"shortest_A": 2.67, "within_3.5_A": {"pairs_per_nm2": 45.7, "mean_A": 2.96}}}, "work_of_separation_J_m2": 1.44, "parted_face": "The faces keep the interface's own arrangement or number of atoms, so they aren't both perfect.", "work_of_adhesion_against_a_perfect_face_J_m2": 1.32, "work_of_parting_one_layer_within_the_wire_J_m2": 2.85, "found_by": "learned potentials' searches over translations and the number of the wire's atoms, with the lowest forms relaxed in r²SCAN. The orientation and termination were chosen, and the interface was kept sharp."}, "doubts": ["Some of these results are doubtful; see the notes after them."], "in_the_perfect_crystal": [{"defect": "Ag on a site", "searched": {"PET-MAD": {"starts": 5, "forms": 1}, "r²SCAN": {"forms": 1}}, "forms": [{"form": "A", "Ag": {"neighbours_A": {"Cu": [2.59, 2.59, 2.59, 2.59, 2.59, 2.59, 2.59, 2.59, 2.59, 2.59, 2.59, 2.6]}, "next_atom_beyond_those_A": 3.57, "Voronoi_volume_A3": 12.3, "from_the_nearest_Cu_site_A": 0.0, "Bader_charge_e": -0.17}, "over_the_lowest_form_eV": {"r²SCAN": 0.0}}], "lowest_form_over_the_lowest_state_of_Ag_here_eV": {"r²SCAN": 0.0, "PBEsol": 0.0, "RPBE": 0.0}}, {"defect": "Ag in place of Cu, with one Cu vacancy", "searched": {"PET-MAD": {"starts": 20, "forms": 6, "paths": 13}, "r²SCAN": {"forms": 2, "paths": 2, "further_tops_looked_at": 1}}, "forms": [{"form": "A", "Ag": {"neighbours_A": {"Cu": [2.55, 2.55, 2.55, 2.55, 2.59, 2.59, 2.63, 2.64, 2.64, 2.64, 2.69]}, "next_atom_beyond_those_A": 3.43, "Voronoi_volume_A3": 13.5, "from_the_nearest_Cu_site_A": 0.14, "Bader_charge_e": -0.15}, "emptiest_Cu_site_before_it_was_emptied": {"neighbours_A": {"Cu": [2.53, 2.53, 2.53, 2.53, 2.53, 2.53, 2.53, 2.53, 2.53, 2.53, 2.53, 2.53]}, "next_atom_beyond_those_A": 3.58, "Voronoi_volume_A3": 11.4}, "nearest_atom_to_that_site_now_A": 2.38, "Ag_to_that_A": 2.38, "over_the_lowest_form_eV": {"r²SCAN": 0.0}}, {"form": "B", "Ag": {"neighbours_A": {"Cu": [2.58, 2.59, 2.59, 2.59, 2.59, 2.59, 2.6, 2.6, 2.6, 2.6, 2.6, 2.6]}, "next_atom_beyond_those_A": 3.56, "Voronoi_volume_A3": 12.3, "from_the_nearest_Cu_site_A": 0.02, "Bader_charge_e": -0.17}, "emptiest_Cu_site_before_it_was_emptied": {"neighbours_A": {"Cu": [2.53, 2.53, 2.53, 2.53, 2.53, 2.53, 2.53, 2.53, 2.53, 2.53, 2.53, 2.53]}, "next_atom_beyond_those_A": 3.58, "Voronoi_volume_A3": 11.4}, "nearest_atom_to_that_site_now_A": 2.45, "Ag_to_that_A": 4.36, "over_the_lowest_form_eV": {"r²SCAN": 0.15}}], "lowest_form_over_the_lowest_state_of_Ag_here_eV": {"r²SCAN": 1.0, "PBEsol": 1.11, "RPBE": 0.87}, "main_hops": [{"hop": 1, "between_forms": ["A", "A"], "atoms_that_move_A": [["Ag", 2.24]], "Ag_at_the_top": {"neighbours_A": {"Cu": [2.44, 2.44, 2.44, 2.44, 2.77, 2.77, 2.77, 2.77]}, "next_atom_beyond_those_A": 3.3, "Voronoi_volume_A3": 15.3, "Bader_charge_e": -0.05}, "top_over_its_two_ends_eV": {"r²SCAN": [0.63, 0.63]}, "top_over_the_lowest_form_eV": {"r²SCAN": 0.63}}, {"hop": 2, "between_forms": ["A", "B"], "atoms_that_move_A": [["Cu", 2.43]], "Cu_at_the_top": {"neighbours_A": {"Cu": [2.34, 2.34, 2.34, 2.34]}, "next_atom_beyond_those_A": 2.72, "Voronoi_volume_A3": 14.4, "Bader_charge_e": 0.08}, "top_over_its_two_ends_eV": {"r²SCAN": [0.8, 0.65]}, "top_over_the_lowest_form_eV": {"r²SCAN": 0.8}}], "lowest_route_in_any_direction": {"hops_in_a_repeat": 7, "repeat_A": 2.53, "highest_hop": 2, "migration_barrier_eV": {"r²SCAN": 0.8, "PBEsol": 0.81, "RPBE": 0.69}}}, {"defect": "Ag as an interstitial, or on a site beside an interstitial Cu atom", "not_calculated": "The learned potential put this defect's forms, and any routes that it found, over 1 eV above another's."}], "at_the_interface": [{"defect": "Ag on a site", "searched": {"PET-MAD": {"starts": 30, "forms": 14}, "r²SCAN": {"forms": 1}}, "forms": [{"form": "A", "Ag": {"height_A": -2.64, "neighbours_A": {"Cu": [2.57, 2.58, 2.61, 2.65, 2.68, 2.75, 2.75, 2.77, 2.78, 2.78, 2.82, 2.98, 3.0, 3.19]}, "next_atom_beyond_those_A": 3.45, "Voronoi_volume_A3": 14.2, "from_the_nearest_Cu_site_A": 0.03, "Bader_charge_e": -0.08}, "over_the_lowest_form_eV": {"r²SCAN": 0.0}}], "lowest_form_over_the_lowest_state_of_Ag_here_eV": {"r²SCAN": 0.0, "PBEsol": 0.0, "RPBE": 0.0}}, {"defect": "Ag in place of Cu, with one Cu vacancy", "searched": {"PET-MAD": {"starts": 292, "forms": 213, "paths": 347}, "r²SCAN": {"forms": 14, "paths": 9, "further_tops_looked_at": 11}}, "forms": [{"form": "A", "Ag": {"height_A": -2.56, "neighbours_A": {"Cu": [2.61, 2.62, 2.63, 2.64, 2.7, 2.72, 2.79, 2.81, 2.81, 2.82, 2.82, 2.94, 2.95]}, "next_atom_beyond_those_A": 3.26, "Voronoi_volume_A3": 14.5, "from_the_nearest_Cu_site_A": 0.12, "Bader_charge_e": -0.08}, "emptiest_Cu_site_before_it_was_emptied": {"height_A": -1.56, "neighbours_A": {"Cu": [2.34, 2.36, 2.4, 2.42, 2.43, 2.45, 2.57, 2.57, 2.81], "Ti": [2.69]}, "next_atom_beyond_those_A": 3.22, "Voronoi_volume_A3": 11.8}, "nearest_atom_to_that_site_now_A": 2.02, "Ag_to_that_A": 4.05, "over_the_lowest_form_eV": {"r²SCAN": 0.0}}, {"form": "B", "Ag": {"height_A": -2.64, "neighbours_A": {"Cu": [2.56, 2.57, 2.62, 2.69, 2.7, 2.72, 2.74, 2.74, 2.77, 2.79, 2.91, 2.94, 2.96]}, "next_atom_beyond_those_A": 3.27, "Voronoi_volume_A3": 14.3, "from_the_nearest_Cu_site_A": 0.04, "Bader_charge_e": -0.08}, "emptiest_Cu_site_before_it_was_emptied": {"height_A": -1.56, "neighbours_A": {"Cu": [2.34, 2.36, 2.4, 2.42, 2.43, 2.45, 2.57, 2.57, 2.81], "Ti": [2.69]}, "next_atom_beyond_those_A": 3.22, "Voronoi_volume_A3": 11.8}, "nearest_atom_to_that_site_now_A": 2.06, "Ag_to_that_A": 4.52, "over_the_lowest_form_eV": {"r²SCAN": 0.05}}, {"form": "C", "Ag": {"height_A": -1.1, "neighbours_A": {"N": [2.35], "Cu": [2.51, 2.56, 2.6, 2.61, 2.72, 2.83, 2.93, 3.02], "Ti": [2.88]}, "next_atom_beyond_those_A": 3.05, "Voronoi_volume_A3": 14.7, "from_the_nearest_Cu_site_A": 0.4, "Bader_charge_e": -0.11}, "emptiest_Cu_site_before_it_was_emptied": {"height_A": -1.44, "neighbours_A": {"Cu": [2.35, 2.36, 2.41, 2.51, 2.51, 2.59, 2.61, 2.69, 2.81], "Ti": [2.67]}, "next_atom_beyond_those_A": 3.06, "Voronoi_volume_A3": 12.7}, "nearest_atom_to_that_site_now_A": 1.55, "Ag_to_that_A": 3.91, "host_atoms_well_off_their_sites": 1, "over_the_lowest_form_eV": {"r²SCAN": 0.39}}, {"form": "D", "Ag": {"height_A": -1.24, "neighbours_A": {"Cu": [2.56, 2.59, 2.61, 2.65, 2.66, 2.69, 2.99, 3.02, 3.21], "Ti": [2.84, 2.92], "N": [2.86, 2.9]}, "next_atom_beyond_those_A": 3.57, "Voronoi_volume_A3": 15.3, "from_the_nearest_Cu_site_A": 1.24, "Bader_charge_e": -0.2}, "emptiest_Cu_site_before_it_was_emptied": {"height_A": -0.77, "neighbours_A": {"N": [1.99]}, "next_atom_beyond_those_A": 2.41, "Voronoi_volume_A3": 12.0}, "nearest_atom_to_that_site_now_A": 1.39, "Ag_to_that_A": 1.39, "host_atoms_well_off_their_sites": 1, "over_the_lowest_form_eV": {"r²SCAN": 0.46}}, {"form": "E", "Ag": {"height_A": -1.3, "neighbours_A": {"Cu": [2.48, 2.49, 2.53, 2.66, 2.7, 2.76, 2.77, 2.91, 2.94], "Ti": [2.7], "N": [2.8]}, "next_atom_beyond_those_A": 3.22, "Voronoi_volume_A3": 14.5, "from_the_nearest_Cu_site_A": 1.06, "Bader_charge_e": -0.22}, "emptiest_Cu_site_before_it_was_emptied": {"height_A": -1.56, "neighbours_A": {"Cu": [2.34, 2.36, 2.4, 2.42, 2.43, 2.45, 2.57, 2.57, 2.81], "Ti": [2.69]}, "next_atom_beyond_those_A": 3.22, "Voronoi_volume_A3": 11.8}, "nearest_atom_to_that_site_now_A": 2.05, "Ag_to_that_A": 4.68, "host_atoms_well_off_their_sites": 2, "over_the_lowest_form_eV": {"r²SCAN": 0.49}}, {"form": "F", "Ag": {"height_A": -1.25, "neighbours_A": {"Cu": [2.52, 2.55, 2.61, 2.65, 2.72, 2.85, 2.86, 3.14], "N": [2.7, 3.11], "Ti": [2.77, 3.07]}, "next_atom_beyond_those_A": 3.32, "Voronoi_volume_A3": 15.7, "from_the_nearest_Cu_site_A": 0.39, "Bader_charge_e": -0.14}, "emptiest_Cu_site_before_it_was_emptied": {"height_A": -0.87, "neighbours_A": {"N": [2.05], "Cu": [2.43, 2.52, 2.54, 2.56, 2.63, 2.77]}, "next_atom_beyond_those_A": 2.8, "Voronoi_volume_A3": 12.8}, "nearest_atom_to_that_site_now_A": 1.88, "Ag_to_that_A": 2.15, "over_the_lowest_form_eV": {"r²SCAN": 0.79}}], "main_hops": [{"hop": 1, "between_forms": ["one that isn't listed", "one that isn't listed"], "atoms_that_move_A": [["Cu", 2.17], ["Cu", 2.05], ["Cu", 1.3], ["Cu", 0.9]], "Cu_at_the_top": {"height_A": -1.35, "neighbours_A": {"Cu": [2.34, 2.42, 2.45, 2.5, 2.77, 2.86, 2.86, 2.9], "Ag": [2.6], "Ti": [2.68], "N": [2.88]}, "next_atom_beyond_those_A": 3.15, "Voronoi_volume_A3": 13.6, "Bader_charge_e": -0.08}, "top_over_the_lowest_form_eV": {"r²SCAN": 0.87}}, {"hop": 2, "between_forms": ["E", "one that isn't listed"], "atoms_that_move_A": [["Cu", 1.78], ["Cu", 1.77], ["Ag", 1.75], ["Cu", 1.01]], "Ag_at_the_top": {"height_A": -1.22, "neighbours_A": {"Cu": [2.46, 2.53, 2.59, 2.63, 2.7, 2.77, 2.83, 2.9, 3.08], "Ti": [2.71, 3.07], "N": [2.78, 2.99]}, "next_atom_beyond_those_A": 3.63, "Voronoi_volume_A3": 14.4, "Bader_charge_e": -0.21}, "top_over_the_lowest_form_eV": {"r²SCAN": 0.91}}, {"hop": 3, "between_forms": ["F", "C"], "atoms_that_move_A": [["Ag", 1.9], ["Cu", 1.6]], "Ag_at_the_top": {"height_A": -1.15, "neighbours_A": {"Cu": [2.46, 2.52, 2.72, 2.72, 2.8, 2.94, 2.99], "N": [2.6, 3.0], "Ti": [2.8, 2.86]}, "next_atom_beyond_those_A": 3.26, "Voronoi_volume_A3": 15.8, "Bader_charge_e": -0.12}, "top_over_its_two_ends_eV": {"r²SCAN": [0.15, 0.55]}, "top_over_the_lowest_form_eV": {"r²SCAN": 0.94}}, {"hop": 4, "between_forms": ["D", "E"], "atoms_that_move_A": [["Cu", 2.34], ["Cu", 1.99], ["Cu", 1.44], ["Cu", 0.99], ["Ag", 0.92]], "Ag_at_the_top": {"height_A": -1.31, "neighbours_A": {"Cu": [2.48, 2.49, 2.55, 2.62, 2.69, 2.74, 2.78, 2.82, 2.88], "Ti": [2.71], "N": [2.81]}, "next_atom_beyond_those_A": 3.25, "Voronoi_volume_A3": 14.3, "Bader_charge_e": -0.24}, "top_over_its_two_ends_eV": {"r²SCAN": [0.5, 0.46]}, "top_over_the_lowest_form_eV": {"r²SCAN": 0.95}}], "lowest_route_along_[110]": {"highest_hop": 4, "migration_barrier_eV": {"r²SCAN": 0.95, "PBEsol": 1.04, "RPBE": 0.77}}, "lowest_route_along_[-110]": {"highest_hop": 4, "migration_barrier_eV": {"r²SCAN": 0.95, "PBEsol": 1.04, "RPBE": 0.77}}}, {"defect": "Ag as an interstitial, or on a site beside an interstitial Cu atom", "searched": {"PET-MAD": {"starts": 249, "forms": 116, "paths": 839}, "r²SCAN": {"forms": 15, "paths": 8, "further_tops_looked_at": 10}}, "forms": [{"form": "A", "Ag": {"height_A": -2.69, "neighbours_A": {"Cu": [2.59, 2.61, 2.65, 2.68, 2.69, 2.69, 2.76, 2.76, 2.84, 2.93, 2.94, 2.96, 3.04, 3.1]}, "next_atom_beyond_those_A": 3.35, "Voronoi_volume_A3": 14.5, "from_the_nearest_Cu_site_A": 0.13, "Bader_charge_e": -0.05}, "Cu_atom_farthest_off_a_site": {"height_A": -1.46, "neighbours_A": {"Cu": [2.3, 2.31, 2.33, 2.35, 2.58, 2.61, 2.63, 2.65], "Ti": [2.61]}, "next_atom_beyond_those_A": 3.1, "Voronoi_volume_A3": 12.3, "from_the_nearest_Cu_site_A": 1.24}, "Ag_to_that_A": 3.1, "host_atoms_well_off_their_sites": 3, "over_the_lowest_form_eV": {"r²SCAN": 0.0}}, {"form": "B", "Ag": {"height_A": -1.06, "neighbours_A": {"N": [2.37], "Cu": [2.47, 2.54, 2.57, 2.65, 2.71, 2.75, 2.76, 2.79], "Ti": [2.92, 2.97]}, "next_atom_beyond_those_A": 3.35, "Voronoi_volume_A3": 13.9, "from_the_nearest_Cu_site_A": 0.4, "Bader_charge_e": -0.14}, "Cu_atom_farthest_off_a_site": {"height_A": -1.47, "neighbours_A": {"Cu": [2.29, 2.31, 2.33, 2.34, 2.52, 2.54, 2.59, 2.69], "Ti": [2.61]}, "next_atom_beyond_those_A": 3.16, "Voronoi_volume_A3": 12.1, "from_the_nearest_Cu_site_A": 1.26}, "Ag_to_that_A": 4.69, "host_atoms_well_off_their_sites": 3, "over_the_lowest_form_eV": {"r²SCAN": 0.59}}, {"form": "C", "Ag": {"height_A": -1.02, "neighbours_A": {"N": [2.34], "Cu": [2.44, 2.54, 2.6, 2.65, 2.65, 2.68, 2.75, 2.97], "Ti": [2.9, 2.92]}, "next_atom_beyond_those_A": 3.32, "Voronoi_volume_A3": 13.7, "from_the_nearest_Cu_site_A": 0.55, "Bader_charge_e": -0.16}, "Cu_atom_farthest_off_a_site": {"height_A": -1.49, "neighbours_A": {"Cu": [2.23, 2.31, 2.36, 2.45, 2.48, 2.52], "Ag": [2.6], "Ti": [2.65]}, "next_atom_beyond_those_A": 2.92, "Voronoi_volume_A3": 12.3, "from_the_nearest_Cu_site_A": 1.21}, "Ag_to_that_A": 2.6, "host_atoms_well_off_their_sites": 3, "over_the_lowest_form_eV": {"r²SCAN": 1.01}}, {"form": "D", "Ag": {"height_A": -1.08, "neighbours_A": {"Cu": [2.43, 2.44, 2.48, 2.61, 2.65, 2.66, 2.67], "N": [2.48], "Ti": [2.69]}, "next_atom_beyond_those_A": 3.13, "Voronoi_volume_A3": 13.4, "from_the_nearest_Cu_site_A": 1.04, "Bader_charge_e": -0.2}, "Cu_atom_farthest_off_a_site": {"height_A": -1.46, "neighbours_A": {"Cu": [2.23, 2.36, 2.41, 2.46, 2.49, 2.58], "Ag": [2.44], "Ti": [2.62]}, "next_atom_beyond_those_A": 3.0, "Voronoi_volume_A3": 12.4, "from_the_nearest_Cu_site_A": 1.21}, "Ag_to_that_A": 2.44, "host_atoms_well_off_their_sites": 2, "over_the_lowest_form_eV": {"r²SCAN": 1.1}}, {"form": "E", "Ag": {"height_A": -1.5, "neighbours_A": {"Cu": [2.34, 2.42, 2.45, 2.55, 2.56, 2.57, 2.64], "Ti": [2.73]}, "next_atom_beyond_those_A": 3.0, "Voronoi_volume_A3": 13.4, "from_the_nearest_Cu_site_A": 1.21, "Bader_charge_e": -0.33}, "host_atoms_well_off_their_sites": 2, "over_the_lowest_form_eV": {"r²SCAN": 1.13}}], "main_hops": [{"hop": 1, "between_forms": ["D", "E"], "atoms_that_move_A": [["Cu", 1.82], ["Ag", 1.45], ["Cu", 1.01], ["Cu", 0.91]], "Ag_at_the_top": {"height_A": -1.4, "neighbours_A": {"Cu": [2.37, 2.42, 2.48, 2.48, 2.56, 2.67, 2.68, 2.79], "Ti": [2.69]}, "next_atom_beyond_those_A": 3.11, "Voronoi_volume_A3": 13.4, "Bader_charge_e": -0.33}, "top_over_its_two_ends_eV": {"r²SCAN": [0.4, 0.37]}, "top_over_the_lowest_form_eV": {"r²SCAN": 1.5}}, {"hop": 2, "between_forms": ["C", "B"], "atoms_that_move_A": [["Cu", 2.14], ["Cu", 2.12], ["Cu", 1.58], ["Cu", 1.29], ["Cu", 0.9], ["Cu", 0.9]], "Cu_at_the_top": {"height_A": -1.26, "neighbours_A": {"Cu": [2.28, 2.29, 2.39, 2.4, 2.61, 2.78], "Ag": [2.49], "Ti": [2.6]}, "next_atom_beyond_those_A": 2.9, "Voronoi_volume_A3": 12.5, "Bader_charge_e": -0.15}, "top_over_its_two_ends_eV": {"r²SCAN": [0.59, 1.01]}, "top_over_the_lowest_form_eV": {"r²SCAN": 1.6}}], "lowest_route_along_[110]": {"hops_in_a_repeat": 10, "repeat_A": {"[110]": 7.58, "[-110]": 5.06}, "highest_hop": 2, "migration_barrier_eV": {"r²SCAN": 1.6, "PBEsol": 1.69, "RPBE": 1.28}}, "lowest_route_along_[-110]": {"hops_in_a_repeat": 10, "repeat_A": {"[110]": 7.58, "[-110]": 5.06}, "highest_hop": 2, "migration_barrier_eV": {"r²SCAN": 1.6, "PBEsol": 1.69, "RPBE": 1.28}}}], "result": {"in the perfect crystal": {"carried_in_r²SCAN_by": "Ag in place of Cu, with one Cu vacancy", "activation_energy_eV": {"r²SCAN": 1.8, "PBEsol": 1.92, "RPBE": 1.56}}, "along [110]": {"carried_in_r²SCAN_by": "Ag in place of Cu, with one Cu vacancy", "activation_energy_eV": {"r²SCAN": 1.2, "PBEsol": 1.27, "RPBE": 1.04}}, "along [-110]": {"carried_in_r²SCAN_by": "Ag in place of Cu, with one Cu vacancy", "activation_energy_eV": {"r²SCAN": 1.2, "PBEsol": 1.27, "RPBE": 1.04}}, "segregation_energy_eV_negative_if_bound": {"r²SCAN": -0.59, "PBEsol": -0.59, "RPBE": -0.54}, "easiest_top_over_the_lowest_state_in_the_perfect_crystal_eV": {"r²SCAN": 0.61, "PBEsol": 0.68, "RPBE": 0.5}, "easiest_direction_less_the_perfect_crystal_eV": {"r²SCAN": -0.6, "PBEsol": -0.65, "RPBE": -0.52}, "agreement": "The methods agree on the sign. In r²SCAN, PBEsol and RPBE the activation energy is lower along the interface. They span 0.13 eV, or 20% of the largest.", "with_the_segregation_energy_counted": {"about": "That difference plus the segregation energy is the change in the activation energy of the flux of Ag, while it's dilute and in equilibrium with the perfect crystal. A strongly bound one soon fills its sites, and then gains less.", "easiest_direction_less_the_perfect_crystal_eV": {"r²SCAN": -1.19, "PBEsol": -1.24, "RPBE": -1.06}, "agreement": "The methods agree on the sign. In r²SCAN, PBEsol and RPBE that flux has a lower activation energy along the interface. They span 0.18 eV, or 15% of the largest."}, "log10_rates": {"about": "The common logarithm of (kT/h) exp(−E/kT), per second, with that activation energy as E. The prefactor is assumed, and entropies and correlation are left out, so it may be off by a few powers of ten.", "at_100_C": {"easiest direction": {"r²SCAN": -3.3, "PBEsol": -4.3, "RPBE": -1.2, "spread": 3.1}, "perfect crystal": {"r²SCAN": -11.4, "PBEsol": -13.0, "RPBE": -8.2, "spread": 4.8}}, "at_400_C": {"easiest direction": {"r²SCAN": 4.2, "PBEsol": 3.6, "RPBE": 5.4, "spread": 1.8}, "perfect crystal": {"r²SCAN": -0.3, "PBEsol": -1.2, "RPBE": 1.5, "spread": 2.7}}}}, "structures": {"of": "Ag in place of Cu, with one Cu vacancy, at the interface, relaxed in r²SCAN", "cell_A": [[-7.5849, 5.0566, 0.0], [-5.0566, -7.5849, 0.0], [3.7924, -2.5283, 23.6599]], "interface_at_z_A": 11.83, "symbols": "Ti N Ti N Ti N Ti N Ti N Ti N Ti N Ti N Ti N Cu Cu Cu Cu Cu Cu Cu Cu Cu Cu Cu Cu Cu Ti N Ti N Ti N Ti N Ti N Ti N Ti N Ti N Ti N Ti N Ti N Ti N Ti N Ti N Ti N Ti N Ti N Ti N Ti N Ti N Ti N Ti N Ti N Ti N Ti N Ti N Ti N Cu Cu Cu Cu Cu Cu Cu Cu Cu Cu Cu Cu Cu Cu Cu Cu Cu Cu Cu Cu Cu Cu Cu Cu Cu Cu Cu Cu Cu Cu Cu Cu Cu Cu Cu Cu Cu Cu Cu Cu Cu Cu Cu Cu Cu Cu Cu Cu Cu Cu Cu Cu Cu Cu Cu Cu Cu Cu Cu Cu Cu Cu Cu Cu Cu Cu Cu Cu Cu Cu Cu Cu Cu Cu Cu Cu Cu Cu Cu Cu Cu Cu Cu Cu Cu Cu Cu Cu Cu Cu Ag", "lowest_form_A": [[10.54, 2.14, 19.23], [12.64, 2.53, 19.19], [7.21, -2.96, 19.23], [9.26, -2.53, 19.24], [8.89, -0.43, 19.23], [10.96, -0.0, 19.24], [13.02, 0.43, 19.23], [10.11, -6.74, 19.23], [9.68, -4.68, 19.23], [11.78, -4.2, 19.31], [11.34, -2.1, 19.23], [13.5, -1.66, 19.32], [8.01, 3.84, 19.24], [10.11, 4.21, 19.23], [4.63, -1.31, 19.24], [6.72, -0.87, 19.32], [6.32, 1.26, 19.27], [8.45, 1.66, 19.31], [6.32, 1.26, 21.86], [13.81, -1.35, 21.41], [8.88, -1.25, 21.75], [8.76, 1.35, 21.41], [8.83, 3.83, 21.75], [11.39, -6.36, 21.75], [11.34, -1.28, 21.75], [11.37, 1.24, 21.68], [6.3, -3.79, 21.67], [6.41, -1.18, 21.41], [13.93, 1.26, 21.67], [8.85, -3.77, 21.68], [11.46, -3.88, 21.41], [4.26, 0.86, 12.96], [6.32, 1.26, 13.0], [5.9, 3.34, 13.01], [8.01, 3.78, 13.02], [2.54, -1.63, 12.99], [4.63, -1.28, 13.0], [6.74, -0.83, 13.01], [8.84, -0.43, 12.97], [8.37, 1.67, 12.99], [10.54, 2.1, 12.98], [10.13, 4.12, 13.01], [7.15, -2.94, 12.99], [9.27, -2.56, 12.99], [11.37, -2.12, 12.94], [10.94, 0.02, 12.94], [13.07, 0.41, 12.97], [12.62, 2.51, 13.0], [9.66, -4.64, 12.91], [6.31, 1.26, 15.11], [8.42, 1.68, 15.05], [8.0, 3.79, 15.07], [10.11, 4.2, 15.04], [4.63, -1.27, 15.06], [6.74, -0.85, 15.06], [8.85, -0.43, 15.06], [10.95, -0.01, 15.02], [10.52, 2.08, 15.08], [12.64, 2.52, 15.02], [7.16, -2.95, 15.06], [9.27, -2.54, 15.02], [11.37, -2.11, 15.06], [5.9, 3.37, 15.05], [13.06, 0.41, 15.06], [2.52, -1.69, 15.02], [9.7, -4.64, 15.06], [4.21, 0.84, 15.04], [8.42, 1.68, 17.18], [10.53, 2.1, 17.19], [10.12, 4.2, 17.16], [7.17, -2.95, 17.18], [6.74, -0.84, 17.18], [8.85, -0.42, 17.19], [10.95, 0.0, 17.16], [13.06, 0.42, 17.18], [12.64, 2.52, 17.15], [9.69, -4.64, 17.18], [9.28, -2.54, 17.15], [11.38, -2.11, 17.18], [13.48, -1.7, 17.18], [8.0, 3.79, 17.2], [10.11, -6.74, 17.15], [4.64, -1.27, 17.19], [11.8, -4.22, 17.18], [6.32, 1.26, 17.23], [7.58, 2.56, 23.44], [15.14, -0.02, 23.44], [10.09, 0.03, 23.44], [10.1, 2.51, 23.4], [5.09, -2.5, 23.44], [12.64, -5.08, 23.44], [12.66, -0.01, 23.4], [12.64, 2.53, 23.43], [7.56, -2.51, 23.4], [7.61, 0.01, 23.44], [10.13, -5.03, 23.4], [10.14, -2.55, 23.44], [12.62, -2.53, 23.44], [5.07, 6.33, 1.56], [7.58, -3.79, 1.56], [7.59, 3.8, 1.56], [2.53, -1.26, 1.55], [2.54, 1.27, 1.57], [10.12, -1.25, 1.57], [10.12, 3.8, 1.56], [5.06, -1.25, 1.55], [5.06, 1.26, 1.57], [5.06, 3.81, 1.58], [7.59, -1.26, 1.58], [7.59, 1.28, 1.57], [10.11, 1.27, 1.58], [6.33, 5.08, 3.35], [1.28, 0.01, 3.36], [8.86, 2.55, 3.37], [8.85, 5.07, 3.35], [3.79, 0.0, 3.37], [3.8, 2.54, 3.36], [11.38, 2.53, 3.36], [6.32, -2.52, 3.35], [6.32, 0.01, 3.37], [6.33, 2.54, 3.37], [8.86, -2.53, 3.36], [8.85, 0.01, 3.37], [11.39, 0.02, 3.36], [2.54, -1.26, 5.18], [2.53, 1.27, 5.16], [10.13, 3.83, 5.15], [5.04, -1.27, 5.16], [5.05, 1.27, 5.16], [5.07, 3.82, 5.14], [7.59, -3.79, 5.14], [7.58, -1.28, 5.13], [7.6, 1.28, 5.14], [7.6, 3.84, 5.14], [10.12, -1.26, 5.13], [10.14, 1.28, 5.17], [12.68, 1.29, 5.17], [3.78, 0.01, 6.98], [3.78, 2.59, 6.94], [6.32, -2.54, 7.0], [6.34, -0.02, 6.88], [6.33, 2.58, 6.88], [6.35, 5.08, 7.01], [8.82, -2.54, 6.93], [8.87, -0.04, 6.9], [8.86, 2.6, 6.89], [8.87, 5.07, 7.03], [11.43, 0.02, 6.94], [11.43, 2.61, 6.94], [8.88, -5.05, 7.0], [5.11, 1.38, 8.58], [5.02, 3.88, 8.86], [7.63, -1.35, 8.82], [7.59, 1.17, 8.59], [7.58, 3.63, 8.74], [10.06, -1.27, 8.74], [10.13, 1.39, 8.5], [10.04, 3.99, 9.16], [5.15, -1.16, 8.72], [12.64, 1.32, 8.79], [7.61, -3.8, 8.83], [10.1, -3.69, 8.75], [6.26, 2.45, 10.46], [13.3, 0.22, 10.98], [8.8, -0.62, 10.95], [8.9, 1.92, 10.41], [4.73, -1.71, 11.04], [4.01, 0.5, 10.4], [11.0, 0.2, 10.3], [11.43, 2.53, 10.57], [7.13, -2.69, 10.97], [6.46, 0.01, 10.44], [9.07, -4.56, 10.85], [11.31, -2.15, 10.9], [8.03, 4.07, 11.07], [2.57, -1.4, 9.27]], "top_of_the_easiest_route_A": [[10.54, 2.14, 19.23], [12.64, 2.53, 19.19], [7.21, -2.96, 19.23], [9.26, -2.53, 19.24], [8.89, -0.43, 19.23], [10.96, -0.0, 19.24], [13.02, 0.43, 19.23], [10.11, -6.74, 19.23], [9.68, -4.68, 19.23], [11.78, -4.2, 19.31], [11.34, -2.1, 19.23], [13.5, -1.66, 19.32], [8.01, 3.84, 19.24], [10.11, 4.21, 19.23], [4.63, -1.31, 19.24], [6.72, -0.87, 19.32], [6.32, 1.26, 19.27], [8.45, 1.66, 19.31], [6.32, 1.26, 21.86], [13.81, -1.35, 21.41], [8.88, -1.25, 21.75], [8.76, 1.35, 21.41], [8.83, 3.83, 21.75], [11.39, -6.36, 21.75], [11.34, -1.28, 21.75], [11.37, 1.24, 21.68], [6.3, -3.79, 21.67], [6.41, -1.18, 21.41], [13.93, 1.26, 21.67], [8.85, -3.77, 21.68], [11.46, -3.88, 21.41], [4.26, 0.78, 13.02], [6.37, 1.22, 12.98], [5.99, 3.33, 12.95], [8.05, 3.75, 13.0], [2.56, -1.66, 13.05], [4.68, -1.3, 13.02], [6.87, -0.87, 13.01], [8.9, -0.44, 12.9], [8.47, 1.67, 12.99], [10.59, 2.08, 12.96], [10.08, 4.16, 13.0], [7.21, -2.98, 13.0], [9.33, -2.62, 12.97], [11.42, -2.15, 12.98], [10.98, -0.05, 12.97], [13.12, 0.38, 13.0], [12.7, 2.5, 13.01], [9.74, -4.68, 13.02], [6.36, 1.25, 15.08], [8.46, 1.66, 15.05], [8.02, 3.76, 15.09], [10.14, 4.19, 15.03], [4.69, -1.3, 15.08], [6.78, -0.87, 15.05], [8.9, -0.45, 15.07], [10.99, -0.03, 15.01], [10.56, 2.08, 15.06], [12.67, 2.5, 15.04], [7.2, -2.98, 15.07], [9.31, -2.55, 15.03], [11.42, -2.14, 15.06], [5.93, 3.34, 15.03], [13.08, 0.38, 15.06], [2.56, -1.71, 15.05], [9.73, -4.65, 15.11], [4.26, 0.81, 15.06], [8.44, 1.67, 17.18], [10.55, 2.1, 17.18], [10.12, 4.2, 17.16], [7.18, -2.96, 17.18], [6.77, -0.85, 17.18], [8.86, -0.43, 17.19], [10.96, -0.01, 17.15], [13.07, 0.41, 17.18], [12.65, 2.52, 17.16], [9.71, -4.65, 17.2], [9.29, -2.54, 17.16], [11.4, -2.12, 17.19], [13.5, -1.7, 17.19], [8.02, 3.78, 17.21], [10.12, -6.75, 17.16], [4.66, -1.27, 17.2], [11.82, -4.22, 17.19], [6.34, 1.25, 17.22], [7.55, 2.58, 23.43], [15.11, -0.0, 23.43], [10.06, 0.05, 23.43], [10.07, 2.52, 23.4], [5.07, -2.49, 23.43], [12.61, -5.06, 23.44], [12.64, 0.01, 23.4], [12.61, 2.55, 23.42], [7.53, -2.5, 23.39], [7.58, 0.02, 23.43], [10.1, -5.01, 23.4], [10.1, -2.54, 23.44], [12.59, -2.52, 23.43], [5.02, 6.36, 1.55], [7.52, -3.76, 1.55], [7.53, 3.84, 1.55], [2.47, -1.23, 1.55], [2.48, 1.31, 1.57], [10.06, -1.23, 1.55], [10.06, 3.84, 1.54], [4.99, -1.22, 1.54], [5.0, 1.3, 1.55], [5.0, 3.85, 1.55], [7.53, -1.23, 1.57], [7.53, 1.32, 1.55], [10.04, 1.3, 1.56], [6.24, 5.11, 3.36], [1.18, 0.05, 3.36], [8.77, 2.61, 3.35], [8.76, 5.12, 3.36], [3.7, 0.05, 3.35], [3.72, 2.59, 3.34], [11.29, 2.58, 3.32], [6.23, -2.47, 3.32], [6.23, 0.07, 3.32], [6.23, 2.6, 3.34], [8.77, -2.48, 3.35], [8.76, 0.06, 3.34], [11.31, 0.06, 3.34], [2.41, -1.19, 5.16], [2.44, 1.35, 5.13], [10.03, 3.88, 5.13], [4.96, -1.17, 5.12], [4.95, 1.35, 5.14], [4.95, 3.88, 5.16], [7.44, -3.74, 5.1], [7.44, -1.19, 5.1], [7.45, 1.35, 5.09], [7.47, 3.87, 5.18], [10.03, -1.17, 5.12], [10.04, 1.35, 5.1], [12.52, 1.33, 5.15], [3.69, 0.13, 6.9], [3.7, 2.73, 6.99], [6.19, -2.41, 7.01], [6.18, 0.05, 6.98], [6.19, 2.56, 6.94], [6.11, 5.12, 6.98], [8.68, -2.46, 6.78], [8.65, 0.13, 6.79], [8.81, 2.56, 6.86], [8.78, 5.18, 6.88], [11.2, 0.13, 6.99], [11.24, 2.67, 6.99], [8.68, -4.96, 6.89], [4.93, 1.44, 8.81], [6.05, 3.27, 10.03], [7.1, -1.16, 9.44], [7.43, 1.23, 8.72], [7.64, 3.82, 8.41], [2.28, -1.1, 8.6], [9.47, -1.11, 8.55], [9.93, 1.34, 8.77], [10.17, 3.93, 9.14], [4.78, -1.15, 8.72], [12.43, 1.5, 8.8], [7.54, -3.55, 8.7], [10.01, -3.64, 8.56], [6.3, 0.99, 10.96], [13.03, 0.42, 11.04], [10.91, 2.03, 10.92], [3.52, 0.26, 10.39], [11.52, -0.61, 9.49], [11.96, 4.44, 11.04], [9.15, -2.46, 10.39], [5.19, -1.33, 11.08], [8.66, -4.88, 10.46], [8.93, 0.01, 10.8], [11.54, -2.45, 11.03], [8.48, 2.5, 10.41], [2.99, -2.51, 10.52]]}, "notes_on_the_results": {"doubts": ["For Ag in place of Cu, with one Cu vacancy, at the interface: its highest hop along [110] moves 5 atoms at once, by 7.7 Å in all, in a cell only 9.1 Å wide, so its barrier may depend on that width.", "For Ag in place of Cu, with one Cu vacancy, at the interface: its highest hop along [-110] moves 5 atoms at once, by 7.7 Å in all, in a cell only 9.1 Å wide, so its barrier may depend on that width.", "For Ag as an interstitial, or on a site beside an interstitial Cu atom, at the interface: in this narrow cell it can travel through its periodic image, by a closed row of displaced atoms or by leaving a part of itself behind, which is no lone defect's route. Such forms, and the hops whose proposed paths do so, were set aside. ", "For Ag as an interstitial, or on a site beside an interstitial Cu atom, at the interface: its highest hop along [110] moves 6 atoms at once, by 8.9 Å in all, in a cell only 9.1 Å wide, so its barrier may depend on that width.", "For Ag as an interstitial, or on a site beside an interstitial Cu atom, at the interface: its highest hop along [-110] moves 6 atoms at once, by 8.9 Å in all, in a cell only 9.1 Å wide, so its barrier may depend on that width."]}, "run_times": ["search for forms and paths on the learned potential PET-MAD, 30 runs (107 to 178 atoms): 1 to 5,897 s each on 8 vCPUs (AMD EPYC, Intel Xeon).", "search for forms and paths on the learned potential PET-MAD, 3 runs (176 to 178 atoms): 1,503 to 7,099 s each on 16 vCPUs (AMD EPYC, Intel Xeon).", "force constants on the learned potential PET-MAD, from which DFT's optimiser starts, 60 runs (176 to 178 atoms): 47 to 200 s each on 8 vCPUs (AMD EPYC, Intel Xeon).", "r²SCAN relaxations of forms, paths and saddles in the DFT code, 14 runs (176 to 178 atoms): 251 to 1,661 s each on 16 vCPUs (AMD EPYC 9755, Intel Xeon 6975P-C, Intel Xeon Platinum 8488C).", "r²SCAN single point, with a search for lower electronic states, in the DFT code, 5 runs (107 to 177 atoms): 468 to 1,960 s each on 16 vCPUs (AMD EPYC, Intel Xeon, Intel Xeon 6975P-C).", "PBEsol stresses of the perfect crystal, for its lattice, in the DFT code (1 atoms): 4 s on 16 vCPUs (AMD EPYC).", "PBEsol single point, with a search for lower electronic states, in the DFT code (177 atoms): 977 s on 16 vCPUs (Intel Xeon 6975P-C).", "RPBE stresses of the perfect crystal, for its lattice, in the DFT code (1 atoms): 5 s on 16 vCPUs (AMD EPYC).", "RPBE single point, with a search for lower electronic states, in the DFT code (177 atoms): 1,347 s on 16 vCPUs (AMD EPYC 9755).", "r²SCAN relaxations of forms, paths and saddles in the DFT code, 65 runs (176 to 178 atoms): 11 to 196 s each on one H100.", "r²SCAN single point, with a search for lower electronic states, in the DFT code, 19 runs (108 to 178 atoms): 42 to 107 s each on one H100.", "PBEsol single point, with a search for lower electronic states, in the DFT code, 10 runs (107 to 178 atoms): 24 to 51 s each on one H100.", "RPBE single point, with a search for lower electronic states, in the DFT code, 10 runs (107 to 178 atoms): 23 to 50 s each on one H100.", "r²SCAN single point, with a search for lower electronic states, in the DFT code (177 atoms): 82 s on one H200.", "PBEsol single point, with a search for lower electronic states, in the DFT code (177 atoms): 43 s on one H200.", "RPBE single point, with a search for lower electronic states, in the DFT code (177 atoms): 40 s on one H200.", "r²SCAN relaxations of forms, paths and saddles in the DFT code, 5 runs (107 to 108 atoms): 128 to 854 s each on 8 vCPUs (AMD EPYC, Intel Xeon)."]}